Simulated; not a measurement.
{"formula": "GaCl3", "space_group": "C2/m", "property": "relaxed structure and ground state", "method": {"name": "PBE0", "program": "dft", "in_general": "The crystal is relaxed with density functional theory in a plane-wave PAW code, using PBE0, a hybrid functional with a quarter of exact exchange, with spin. DFT starts from a learned potential's guess (PET-MAD or PET-OMat) where that lies near the starting structure, and from the starting structure too where the guess goes far. A few collinear magnetic orders are tried wherever a moment survives, and the relaxation keeps the starting symmetry unless such an order lowers it. All this is at 0 K, for perfectly ordered crystals, without zero-point energy, spin–orbit coupling, a Hubbard U or long-range dispersion forces. Here r²SCAN relaxes each crystal first and searches its magnetic orders. PBE0 then relaxes it again on a coarser k-mesh, and its energy is corrected to the usual mesh by the change that r²SCAN shows between the two. In HSE06, where we tested it, that leaves an error of about 2 meV per atom in an insulator, and up to 20 in a metal. Where both functionals give a crystal no moments and a gap of over 0.15 eV, and r²SCAN shows that the coarser mesh displaces its structure, that is corrected in the same way."}, "caution": "Some of these results are doubtful; see the notes after them.", "structure": {"cell": {"a": 12.911, "b": 7.513, "c": 7.63, "beta": 127.95}, "sites": [["Ga", "4i", 0.1536, 0, 0.2212], ["Cl", "4g", 0, 0.2179, 0], ["Cl", "4i", 0.1943, 0, 0.5362], ["Cl", "4i", 0.3038, 0, 0.1873]], "relaxed_in": "PBE0", "starting_structure": "a measured one from the Crystallography Open Database", "before_relaxation": {"space_group": "C2/m", "cell": {"a": 11.948, "b": 6.855, "c": 7.05, "beta": 125.69}, "sites": [["Ga", "4i", 0.1587, 0, 0.23], ["Cl", "4g", 0, 0.2369, 0], ["Cl", "4i", 0.1924, 0, 0.5591], ["Cl", "4i", 0.3213, 0, 0.1953]]}}, "values": {"volume_Å3_per_atom": 36.48, "density_g_per_cm3": 2.0, "formation_energy_eV_per_atom": -1.247, "band_gap_eV": 6.6, "least_direct_gap_eV": 6.6, "magnetic_order": "none"}, "measured": ["Measured at an unlisted temperature: a = 11.948 Å, b = 6.855 Å, c = 7.050 Å and β = 125.69° (Zeitschrift für Kristallographie 219, 88, 2004; COD 8103997). The relaxed volume is 24.4% larger. In the measured cell, the relaxed fractional coordinates put every atom within 0.19 Å of its measured place."], "notes_on_the_results": {"notes": ["Relaxed GaCl₃: space group C2/m, 8 atoms in the primitive cell, 36.48 Å³ per atom, 2.00 g/cm³", "Neighbours: Ga has 4 Cl (1 at 2.11, 1 at 2.12 and 2 at 2.31 Å) [GaCl₄ tetrahedron, angles 90 to 122°]. Cl1 has 2 Ga at 2.31 Å (90° apart). Cl2 has 1 Ga at 2.12 Å. Cl3 has 1 Ga at 2.11 Å. The shortest Ga–Ga distance is 3.26 Å.", "The strongest bonds, judged by their lengths, form separate Ga₂Cl₆ groups, and the shortest contact between those is Cl–Cl at 3.93 Å.", "Formation energy: −1.247 eV per atom, from α-Ga (space group Cmce) and Cl₂ molecules.", "Magnetism: no moments.", "r²SCAN had relaxed the crystal to 31.04 Å³ per atom.", "Band gap (PBE0): 6.60 eV, direct, at Γ. The valence bands are as high at a point near k = (0, 0.33, 0), to within 0.01 eV. On this structure r²SCAN's gap is 4.97 eV, and direct. Here k is in the reciprocal axes of the conventional cell."], "on_the_method": {"caveats": ["Its layers, chains or molecules are all but unbound in this functional, so its volume probably depends on where the relaxation stopped."]}}, "run_times": {"this_calculation": ["r²SCAN single point, 3 runs (8 atoms): from 4 s (16 k-points) to 7 s (5×5×5 k-mesh) on 4 vCPUs (AMD EPYC), summing to 16 s.", "r²SCAN relaxation (8 atoms, 48 k-points, 7 steps): 8 s on 4 vCPUs (AMD EPYC).", "r²SCAN relaxation (8 atoms, 162 k-points, 2 steps): 11 s on 16 vCPUs (Intel Xeon).", "PBE0 relaxation, 2 runs (8 atoms, 16 k-points): 26 s (2 steps) and 54 s (8 steps) on 16 vCPUs (Intel Xeon).", "r²SCAN single point with band energies, 2 runs (8 atoms, 36 k-points): 5 s (bands at 14 k-points) and 10 s (bands at 78 k-points) on 4 vCPUs (AMD EPYC).", "PBE0 single point with band energies (8 atoms, 16 k-points, bands at 1 k-point): 12 s on 16 vCPUs (Intel Xeon).", "Together these used 30 vCPU-minutes."]}}